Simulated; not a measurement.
{"formula": "Cs2CO3", "space_group": "P2_1/c", "property": "effective masses", "method": {"name": "r²SCAN without spin–orbit coupling or phonons, as the bare bands' conductivity masses, averaged over each edge's carriers at 300 K", "program": "The DFT code and BoltzTraP2 26.3.1", "known_error": "We have no test on bands as narrow as its holes', whose masses depend strongly on the functional, and whose real carriers often hop as small polarons, while in our tests the electrons' masses of 12 semiconductors were 8% off HSE06's."}, "notes": ["A carrier's mass is the harmonic mean over directions.", "The distance to the next band is the least at one k-point, among the states within 0.1 eV of the edge.", "A density-of-states mass gives the effective density of states at 300 K, and can lie under the conductivity mass where a band isn't parabolic.", "Values are capped at 50 mₑ. A heavier mass is only rough, and the interpolation's noise can make it far too light.", "Coordinates of k are in the reciprocal axes of the conventional cell.", "The remaining notes are on the crystal's structure and ground state.", "The gap in r²SCAN is typically 20 to 30% too narrow, by our tests."], "caution": "Some of these results are doubtful; see the notes after them.", "structure": {"cell": {"a": 6.105, "b": 10.106, "c": 8.301, "beta": 97.15}, "sites": [["Cs", "4e", 0.2453, 0.1976, 0.4857], ["Cs", "4e", 0.2528, 0.5886, 0.3324], ["C", "4e", 0.2675, 0.5708, 0.7389], ["O", "4e", 0.1331, 0.606, 0.8395], ["O", "4e", 0.2458, 0.044, 0.1688], ["O", "4e", 0.4252, 0.6487, 0.7073]], "relaxed_in": "r²SCAN", "starting_structure": "a calculated one from the Materials Project"}, "values": {"electron_mass_mₑ": 0.58, "electron_masses_by_direction_mₑ": {"at 5° from [10−1]": 0.53, "at 13° from [101]": 0.59, "along b": 0.61}, "electron_density_of_states_mass_mₑ": 0.56, "effective_density_of_conduction_states_at_300_K_per_cm3": 1.1e+19, "conduction_bottom_at": "Γ", "distance_to_the_next_conduction_band_eV": 0.94, "hole_mass_mₑ": 28, "hole_masses_by_direction_mₑ": {"at 7° from [10−1]": 14, "along b": "over 50", "at 11° from [101]": "over 50"}, "hole_density_of_states_mass_mₑ": 23, "effective_density_of_valence_states_at_300_K_per_cm3": 2.7e+21, "valence_top_at": "near k = (0.22, 0, −0.19)", "distance_to_the_next_valence_band_eV": 0.0}, "ground_state": {"method": "r²SCAN", "program": "dft", "energy_above_hull_meV_per_atom": 0, "magnetic_order": "none"}, "notes_on_the_results": {"notes": ["Holes, whose edge lies at a point near k = (0.22, 0, −0.19): 14.2 mₑ at 7° from [10−1], 52 along b and 58 at 11° from [101], with a harmonic mean of 28.1. Their density-of-states mass, with all bands and valleys, is 22.7 mₑ. At the edge's own wavevector, the next band lies 0.05 eV lower. Among the states within 0.1 eV of the edge, that vertical distance falls to zero.", "HSE06 puts the valence top at zone-boundary point k = (0.5, 0, 0), so the holes' masses may differ from these."]}, "run_times": {"this_property": ["r²SCAN single point with band energies, 5 runs (24 atoms, 24 k-points): from 14 s (bands at 42 k-points) to 39 s (bands at 320 k-points) on 16 vCPUs (AMD EPYC), summing to 2.3 min.", "r²SCAN single point with band energies (24 atoms, 24 k-points, bands at 1 k-point): 16 s on 4 vCPUs (AMD EPYC).", "BoltzTraP2, band interpolation and Boltzmann transport (24 atoms, 5 bands, 342 irreducible k-points): 3 s on 4 vCPUs (AMD EPYC).", "Together these used 38 vCPU-minutes."]}}